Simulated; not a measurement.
{"formula": "Sr3PtGa10O20", "space_group": "C2/m", "property": "relaxed structure and formation energy", "method": {"name": "r²SCAN", "program": "dft", "known_error": "On oxides and halides in our tests, it missed measured formation enthalpies by 0.07 eV per atom and volumes by 1% on average. Its competing phases and elements may have used any of our builds. Put on one zero, their energies agreed within 0.13 meV per atom in nine of ten, but about one magnetic run in fifty ended in another state."}, "notes": ["A learned potential took the relaxation's first steps, and DFT finished it. No distortion of lower symmetry was looked for, except any that an order of spins or orbitals brings, so the crystal may be unstable against one.", "The values with spin–orbit coupling rest on a further run, with no atom moved. All the others leave it out.", "The hull is built from a list of measured and predicted phases of these elements, in the same method. Most of those were relaxed by a learned potential and then loosely by DFT, which in a few left the potential's cell as it was.", "In our tests the cohesive energies of 22 transition metals missed by 0.4 eV per atom on average, and a compound carries its elements' errors in proportion.", "A label such as Sr1 counts that element's sites, in the structure's order.", "The formation energy is relative to fcc Sr (ferromagnetic in r²SCAN, unlike the real metal; the moments lower that metal by about 8 meV per Sr atom), fcc Pt, α-Ga and O₂ molecules.", "Our list of phases has no other structure of this formula, so none was compared.", "In our tests on compounds of Rh, Ir, Pd, Pt or Au with oxygen or a halogen, the gap in r²SCAN was typically 30 to 50% narrower than HSE06's, which may itself be too wide."], "values": {"formation_energy_eV_per_atom": -2.206, "energy_above_hull_meV_per_atom": 0, "cohesive_energy_eV_per_atom": 5.04, "band_gap_eV": 2.57, "gap_is_direct": false, "least_direct_gap_eV": 2.84, "density_g_per_cm3": 5.55, "volume_Å3_per_atom": 12.98, "magnetic_order": "none", "formation_energy_with_spin_orbit_eV_per_atom": -2.208, "band_gap_with_spin_orbit_eV": 2.5, "least_direct_gap_with_spin_orbit_eV": 2.66, "dimensions_of_bonding": 3, "is_polar": false, "nearest_neighbours_Å": {"Ga–O": 1.81, "Pt–O": 2.0, "Sr–O": 2.45}, "neighbours": {"Sr1": "6 O (2 at 2.50 and 4 at 2.72 Å) [SrO₆ octahedron, angles 74 to 106°; 2 more O at 3.40 Å]", "Sr2": "7 O (5 at 2.45 to 2.67 and 2 at 3.09 Å) [1 more O at 3.28 Å]", "Pt": "6 O (2 at 2.00 and 4 at 2.02 Å) [PtO₆ octahedron, angles 82 to 98°]", "Ga1": "6 O (2 at 1.95, 2 at 1.97 and 2 at 2.03 Å) [GaO₆ octahedron, angles 80 to 94°]", "Ga2 and Ga3": "4 O at 1.81 to 1.86 Å [GaO₄ tetrahedron, angles 103 to 123°]", "O1 and O6": "2 Ga at 1.81 to 1.83 Å (120 to 135° apart) and 1 Sr at 2.50 to 2.51 Å", "O2": "1 Pt at 2.00 Å, 2 Ga at 2.03 Å and 1 Sr at 2.45 Å", "O3": "2 Ga at 1.86 and 1.97 Å, 1 Pt at 2.02 Å and 1 Sr at 3.09 Å", "O4": "3 Ga (2 at 1.86 and 1 at 1.95 Å)", "O5": "2 Ga at 1.84 and 1.85 Å (118° apart) and 2 Sr at 2.67 and 2.72 Å"}, "shortest_distances_of_other_pairs_Å": {"Pt–Ga": 3.02, "Ga–Ga": 3.03, "Sr–Ga": 3.56}, "lowest_mixture_of_other_formulas": [{"formula": "SrGa12O19", "space_group": "P6_3mc", "share_of_atoms": 0.502, "formation_energy_eV_per_atom": -2.172, "structure_is_from": "the Materials Project"}, {"formula": "SrGa2O4", "space_group": "P2_1/c", "share_of_atoms": 0.371, "formation_energy_eV_per_atom": -2.46, "structure_is_from": "the Materials Project"}, {"formula": "Sr2Pt3O8", "space_group": "C2/m", "share_of_atoms": 0.128, "formation_energy_eV_per_atom": -1.494, "structure_is_from": "Alexandria"}], "energy_above_that_mixture_meV_per_atom": -14}, "structure": {"cell": {"a": 15.5, "b": 11.626, "c": 5.178, "beta": 108.96}, "sites": [["Sr", "2a", 0, 0, 0], ["Sr", "4i", 0.2746, 0, 0.2929], ["Pt", "2b", 0, 0.5, 0], ["Ga", "4h", 0, 0.3664, 0.5], ["Ga", "8j", 0.1386, 0.283, 0.1673], ["Ga", "8j", 0.1424, 0.136, 0.6543], ["O", "4i", 0.0946, 0, 0.4933], ["O", "4i", 0.4327, 0, 0.5993], ["O", "8j", 0.0756, 0.3813, 0.8865], ["O", "8j", 0.08, 0.2522, 0.4223], ["O", "8j", 0.1409, 0.1404, 0.009], ["O", "8j", 0.2406, 0.3627, 0.3498]], "relaxed_in": "r²SCAN", "before_relaxation": {"source": "a guess, made by putting other elements into another crystal's structure, and relaxing or resizing it with learned potentials", "space_group": "C2/m", "cell": {"a": 15.508, "b": 11.611, "c": 5.173, "beta": 108.99}, "sites": [["Sr", "2a", 0, 0, 0], ["Sr", "4i", 0.2748, 0, 0.2883], ["Pt", "2b", 0, 0.5, 0], ["Ga", "4h", 0, 0.3665, 0.5], ["Ga", "8j", 0.1389, 0.2832, 0.1677], ["Ga", "8j", 0.1422, 0.1362, 0.6537], ["O", "4i", 0.0938, 0, 0.4944], ["O", "4i", 0.4321, 0, 0.598], ["O", "8j", 0.0767, 0.382, 0.8874], ["O", "8j", 0.0791, 0.2515, 0.4195], ["O", "8j", 0.141, 0.1405, 0.0088], ["O", "8j", 0.241, 0.3631, 0.3525]]}}, "notes_on_the_results": {"notes": ["Through its 6 O, Sr1 shares edges with 2 Sr, and corners with 12 Ga. Through its 7 O, Sr2 shares edges with 1 Sr, 1 Pt and 2 Ga, and corners with 1 Pt and 10 Ga. Through its 6 O, Pt shares edges with 2 Sr and 4 Ga, and corners with 2 Sr and 4 Ga. Through its 6 O, Ga1 shares edges with 2 Sr, 2 Pt and 1 Ga, and corners with 6 Ga (Ga–O–Ga 120 to 137°). Through its 4 O, Ga2 shares corners with 4 Sr, 1 Pt and 5 Ga (Ga–O–Ga 109 to 137°). Through its 4 O, Ga3 shares corners with 4 Sr and 5 Ga (Ga–O–Ga 109 to 135°).", "The relaxed crystal is itself among the listed phases, one built by analogy with a form of Sr₃Ga₁₀TiO₂₀.", "No moments survive from a start with parallel spins.", "The band gap is indirect, from the zone-boundary point k = (1, 0, −0.5) to Γ. The least direct gap lies at Γ. Here k is in the reciprocal axes of the conventional cell."]}, "run_times": {"relaxation_and_ground_state": ["The learned potential PET-MAD, first guess at the structure, which DFT may not use (34 atoms): 16 s on 4 vCPUs (AMD EPYC).", "r²SCAN single point, 2 runs (34 atoms): 13 s (24 k-points, spin-polarised) and 18 s (105 k-points) on 16 vCPUs (AMD EPYC).", "r²SCAN single point (34 atoms, 16 k-points): 19 s on 4 vCPUs (AMD EPYC).", "r²SCAN relaxation (34 atoms, 24 k-points, 5 steps): 17 s on 16 vCPUs (AMD EPYC).", "r²SCAN single point with band energies, 3 runs (34 atoms, 24 k-points): from 10 s (bands at 15 k-points) to 25 s (bands at 77 k-points) on 16 vCPUs (AMD EPYC), summing to 47 s.", "r²SCAN+SOC single point with band energies (34 atoms, 16 k-points, bands at 11 k-points): 32 s on 16 vCPUs (AMD EPYC).", "Together these used 36 vCPU-minutes."]}}